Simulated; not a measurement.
{"formula": "Tm2(C2O4)3·6H2O", "space_group": "P-1", "property": "effective masses", "method": {"name": "r²SCAN+rVV10 without spin–orbit coupling or phonons, as the bare bands' conductivity masses, averaged over each edge's carriers at 300 K", "program": "Our DFT code and BoltzTraP2 26.3.1"}, "notes": ["A carrier's mass is the harmonic mean over directions.", "The distance to the next band is the least at one k-point, among the states within 0.1 eV of the edge.", "A density-of-states mass gives the effective density of states at 300 K, and can lie under the conductivity mass where a band isn't parabolic.", "Real 4f levels, which are left out, can lie within the gap, and then take the place of a band edge.", "Values are capped at 50 mₑ. A heavier mass is only rough, and the interpolation's noise can make it far too light.", "Coordinates of k are in the reciprocal axes of the conventional cell.", "The remaining notes are on the crystal's structure and ground state.", "Tm is calculated as trivalent, with its 4f electrons held in the core, so their moment and levels are left out. Its PAW file is pslibrary's, regenerated with an added f projector that was set by agreement with VASP.", "Tm's empty 4f level may really lie below the conduction band, and narrow the gap.", "The gap in r²SCAN+rVV10 is usually too narrow, unless a real 4f level lies inside it."], "caution": "Some of these results are doubtful; see the notes after them.", "structure": {"cell": {"a": 6.208, "b": 6.508, "c": 9.219, "alpha": 76.99, "beta": 81.65, "gamma": 80.36}, "sites": [["Tm", "2i", 0.1961, 0.2051, 0.1967], ["H", "2i", 0.1395, 0.5468, 0.6358], ["H", "2i", 0.1483, 0.4393, 0.806], ["H", "2i", 0.2975, 0.5883, 0.3735], ["H", "2i", 0.422, 0.6952, 0.4616], ["H", "2i", 0.3379, -0.0058, 0.7323], ["H", "2i", 0.4351, 0.1207, 0.8309], ["C", "2i", 0.0842, 0.8991, 0.0193], ["C", "2i", 0.0901, 0.036, 0.5338], ["C", "2i", 0.4785, 0.4656, 0.9293], ["O", "2i", 0.0484, 0.5134, 0.7327], ["O", "2i", 0.0707, 0.744, 0.9631], ["O", "2i", 0.0948, 0.9705, 0.6726], ["O", "2i", 0.2179, 0.1502, 0.4476], ["O", "2i", 0.2216, 0.9082, 0.1031], ["O", "2i", 0.2842, 0.6432, 0.4645], ["O", "2i", 0.3511, 0.3271, 0.95], ["O", "2i", 0.4294, 0.4484, 0.1937], ["O", "2i", 0.4726, 0.0123, 0.7702]], "relaxed_in": "r²SCAN+rVV10", "starting_structure": "a measured one from the Crystallography Open Database"}, "values": {"electron_mass_mₑ": 6.7, "electron_masses_by_direction_mₑ": {"at 6° from [1−10]": 3.8, "at 10° from [110]": 7.2, "at 3° from the normal to the ab plane": 22}, "electron_mass_within_layers_mₑ": 11, "electron_density_of_states_mass_mₑ": 5.3, "effective_density_of_conduction_states_at_300_K_per_cm3": 3.1e+20, "conduction_bottom_at": "zone-boundary point k = (0.5, 0.5, 0)", "distance_to_the_next_conduction_band_eV": 0.21, "hole_mass_mₑ": 12, "hole_masses_by_direction_mₑ": {"at 12° from [1−10]": 5.2, "at 16° from [110]": 21, "at 5° from the normal to the ab plane": "over 50"}, "hole_mass_within_layers_mₑ": 27, "hole_density_of_states_mass_mₑ": 12, "effective_density_of_valence_states_at_300_K_per_cm3": 1e+21, "valence_top_at": "near k = (−0.19, 0.41, 0.54)", "distance_to_the_next_valence_band_eV": 0.07}, "ground_state": {"method": "r²SCAN+rVV10", "program": "our DFT code", "energy_above_hull_meV_per_atom": 21, "magnetic_order_without_4f_moments": "none"}, "notes_on_the_results": {"notes": ["Holes, whose edge lies at a point near k = (−0.19, 0.41, 0.54): 5.15 mₑ at 12° from [1−10], 21.4 at 16° from [110] and 60 at 5° from the normal to the ab plane, with a harmonic mean of 11.6. Within the layers the mass runs from 17.6 mₑ at 6° from [110] to 59 at 7° from the normal to the ab plane, with a harmonic mean of 27.1, or 26.0 with the heavier counted as 50. Their density-of-states mass, with all bands and valleys, is 11.9 mₑ. At the edge's own wavevector, the next band lies 0.23 eV lower. Among the states within 0.1 eV of the edge, that vertical distance falls to about 0.07 eV.", "The remaining notes are on the crystal's structure and ground state.", "Its volume ends 7% smaller than in the measured structure from which it began. The calculation leaves out thermal and zero-point expansion."], "on_the_method": {"known_error": "We have no test on bands as narrow as its electrons' and holes', whose masses depend strongly on the functional, and whose real carriers often hop as small polarons."}}, "run_times": {"this_property": ["Our DFT code, r²SCAN+rVV10 single point with band energies, 5 runs (38 atoms, 32 k-points): from 7 s (bands at 1 k-point) to 53 s (bands at 320 k-points) on 16 vCPUs (AMD EPYC), summing to 2.8 min.", "BoltzTraP2, band interpolation and Boltzmann transport (38 atoms, 5 bands, 347 irreducible k-points): 3 s on 4 vCPUs (Intel Xeon).", "Together these used 45 vCPU-minutes."]}}